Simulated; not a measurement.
{"formula": "MgThUO6", "space_group": "P-31c", "property": "spin–orbit splittings at the band edges", "method": {"name": "r²SCAN with spin–orbit coupling", "program": "dft", "known_error": "In our tests on 11 semiconductors with no atom heavier than tellurium, r²SCAN's split-off energies were typically 5% under the measured ones (in Carrier and Wei, arXiv:cond-mat/0403409), while its gaps are usually too narrow, and its spin splittings have had only one test against measurement (Sakano et al., arXiv:1205.3005)."}, "notes": ["The bands, and so the gap, were made self-consistent with spin–orbit coupling, with no atom moved.", "The crystal has an inversion, which with time reversal keeps every level twofold, so no band's spins are split.", "The remaining notes are on the crystal's structure and ground state.", "Where empty 5f levels set the gap, that in r²SCAN can be far narrower than a hybrid functional's, and we haven't tested it against measurement.", "With spin–orbit coupling a gap in r²SCAN is usually too narrow, so it needn't be nearer the real one than the gap without."], "values": {"r²SCAN_gap_without_the_coupling_eV": 2.14, "r²SCAN_gap_with_the_coupling_eV": 1.92, "valence_top_at": "Γ", "conduction_bottom_at": "Γ", "valence_spin_splitting_meV": 0, "valence_spin_splitting_coefficient_α_eV_Å": 0, "conduction_spin_splitting_meV": 0, "conduction_spin_splitting_coefficient_α_eV_Å": 0}, "structure": {"cell": {"a": 5.415, "c": 10.052}, "sites": [["Mg", "2c", "1/3", "2/3", 0.25], ["Th", "2b", 0, 0, 0], ["U", "2d", "2/3", "1/3", 0.25], ["O", "12i", 0.0029, 0.351, 0.6379]], "relaxed_in": "r²SCAN", "starting_structure": "a calculated one from the Alexandria database"}, "ground_state": {"method": "r²SCAN", "program": "dft", "energy_above_hull_meV_per_atom": 77, "magnetic_order": "none"}, "notes_on_the_results": {"notes": ["Without the coupling, neither edge is a threefold level that lies clear of the other bands, so no split-off energy is given."]}, "run_times": {"this_property": ["r²SCAN+SOC single point with band energies (18 atoms, 48 k-points, with a search for the band edges over many further k-points): 26 s on 16 vCPUs (Intel Xeon)."]}}